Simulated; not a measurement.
{"step": "NiCpN* → Ni(Cp)* + N*", "abbreviations": {"Cp": "cyclopentadienyl, C5H5"}, "face": "Ni₂Al₃(10-11)", "about": "Part of a network of reactions for the thermal atomic layer deposition of Ni2Al3 on itself. The slab was cut from the crystal at rev-vdW-DF2's lattice (a = 4.023, c = 4.895 Å), and is 8.5 Å thick, with its lowest 56% of atoms held and Al outermost. In rev-vdW-DF2 it had the lowest surface energy of 27 endings of 9 low-index faces that aren't polar, each in its smallest cell, at chemical potentials midway between those of the film's equilibria with its two neighbouring solids. In rev-vdW-DF2's tests of this slab with Cl, CO and an adatom, a finer k-mesh than the energies' moved an energy of adsorption by up to 0.01 eV (0.9%), a wider cell (where the site was the same) by 0.01 eV (0.9%), and more held layers by 0.04 eV (2.9%), where the percentages are of those energies' mean size.", "method": "Plane-wave PAW DFT in our DFT code. rev-vdW-DF2 made the structures and vibrations, from starts that learned potentials proposed, and r²SCAN+rVV10, optB88-vdW and RPBE are single points on those structures. optB88-vdW is close kin to rev-vdW-DF2, so their agreement shows little, and RPBE has no dispersion, so it binds large fragments too weakly. A star marks what is adsorbed. Each fragment is alone in its cell on a clean face, where a film that grows is crowded and rough. Energies are electronic, with no zero-point energy unless they say so. The slab is Al60Ni30, with its lowest 50 atoms held, in a cell of 1.21 nm² by 25 Å, with a dipole correction. Its k-mesh is 2×2 shifted for structures and 3×3 for energies, which are extrapolated from a Gaussian smearing of 0.2 eV. Each energy had a search for lower electronic states. rev-vdW-DF2's also tested for a magnet, and the other methods have spin only where it found one. Wavenumbers are with the slab held still, so by the reduced mass the stretch of a bond to one of its atoms is too low, by up to about half where that atom is much the lighter. Reactants and products are each at their lowest found, and apart, from runs that aren't among those timed here. Atoms count as bonded within 1.22 times the sum of their covalent radii plus 0.1 Å, and hollows of different stacking aren't told apart.", "search": "The learned potential PET-MAD began 18 scans and 40 guesses with the bonds half made, and refined the lowest, which it also tried at 24 other places. Another learned potential climbed from 32 copies of the lowest tops. DFT tried 4 of the lowest paths, and a lower one may exist. Moves between sites and conformers are taken to be faster than the step. One calculator jumped between all these structures, which is the likely cause of any warning on its trajectory's energy.", "known_errors": ["Against 15 barriers of small molecules on Ru, Rh, Ir and NiAl, derived from measurements (three are those of functionals that match molecular beams, one of them RPBE), the mean absolute error was 0.41 eV (46% of the mean size) in rev-vdW-DF2, 0.50 (55%) in r²SCAN+rVV10, 0.35 (39%) in optB88-vdW and 0.16 (18%) in RPBE. On average rev-vdW-DF2 put the 7 from the gas 0.56 eV (77%) too low, the 5 splittings on the surface 0.29 eV (31%) too low and the 3 recombinations 0.28 eV (22%) too high. In rev-vdW-DF2, 29 differences between them of over 0.2 eV (0.87 on average) were 58% off, and 86% had the right sign. So rev-vdW-DF2 missed our pass mark (0.2 eV and 25%, with differences under 50% off and 85% right in sign). RPBE met it. Trends between faces are barely tested. No measured case had a halogen, a precursor or a large ligand, or was on Mo or a silicide.", "In all 26 whole reactions that were checked against tabulated enthalpies (of metal halides, carbonyls and RuO₄), all four methods put the way from the gaseous precursor to the film too far uphill, by a mean 1.6 to 1.9 eV a molecule (47% to 57% of the mean size). Their spread doesn't show this error, and how it's shared among the steps is unknown.", "A random 162 steps were searched again on PET-MAD alone, about three times as hard and from another seed. In rev-vdW-DF2 its top was over 0.1 eV lower (about 14% of a typical barrier) in 24, and that much higher in 11. Only 10 of the lower ones were converged saddles that lead to the products, and those were at most 0.5 eV lower.", "As a test of the program alone, VASP made r²SCAN+rVV10 single points on the same structures for 1099 steps of smaller fragments without spin. Its barriers differed from our DFT code's by a mean 0.004 eV (0.6% of their mean size), and by at most 0.03."], "outcome": "The top is a saddle that was converged on DFT's forces, with a negative curvature along its mode. DFT relaxations from its two sides gave the structures before and after it. Those could stop at 0.05 eV/Å, so either may be a shelf and no true minimum.", "top_above_the_reactants_eV": {"rev-vdW-DF2": 0.46, "r²SCAN+rVV10": 0.47, "optB88-vdW": 0.44, "RPBE": 0.33, "range": "0.14 eV, 33% of their mean size (0.03 eV without RPBE)"}, "reaction_energy_eV": {"rev-vdW-DF2": -1.73, "r²SCAN+rVV10": -2.06, "optB88-vdW": -1.7, "RPBE": -1.88, "range": "0.36 eV, 20% of their mean size (0.36 eV without RPBE)", "signs": "agree"}, "rates": {"about": "By transition-state theory, at kT/h over the highest in free energy of the top and the two sides, with no tunnelling, diffusion or count of equivalent paths. Where two fragments meet, a constant is per site, and is to be multiplied by both coverages. The adsorbate's atoms vibrate harmonically on a rigid slab, with imaginary modes and those under 50 cm⁻¹ raised to that, which understates the entropy of what is loosely bound.", "°C": [200, 300, 400], "forward": {"rev-vdW-DF2_zero_point_change_to_the_top_eV": -0.01, "rev-vdW-DF2_prefactor_over_the_top_at_300_°C_per_s": "5.8e+12", "log10_rate_constant_per_s": {"rev-vdW-DF2": [8.0, 8.9, 9.5], "r²SCAN+rVV10": [7.8, 8.7, 9.3], "optB88-vdW": [8.1, 9.0, 9.5], "RPBE": [9.3, 10.0, 10.4], "range": [1.5, 1.3, 1.1], "range_without_RPBE": [0.3, 0.3, 0.2]}}, "backward": {"rev-vdW-DF2_zero_point_change_to_the_top_eV": -0.06, "rev-vdW-DF2_prefactor_over_the_top_at_300_°C_per_s": "2.3e+12", "log10_rate_constant_per_s": {"rev-vdW-DF2": [-10.3, -6.3, -3.5], "r²SCAN+rVV10": [-13.9, -9.3, -6.1], "optB88-vdW": [-9.8, -5.9, -3.2], "RPBE": [-10.5, -6.5, -3.6], "range": [4.1, 3.4, 2.9], "range_without_RPBE": [4.1, 3.4, 2.9]}}}, "in_rev-vdW-DF2": {"apart": {"NiCpN*": "Ni to 2 Al; C to 1 Al; N to 4 Al", "Ni(Cp)*": "Ni to 4 Al", "N*": "N to 4 Al"}, "along_the_path": {"before": {"eV_against_the_top_on_the_structures_mesh": -0.31, "parting_Ni1–N12_Å": 1.86, "bonded": "Ni to 2 Al; C to 1 Al; N to 4 Al"}, "top": {"eV_against_the_top_on_the_structures_mesh": 0.0, "parting_Ni1–N12_Å": 2.07, "bonded": "Ni to 2 Al; C to 1 Al; N to 4 Al"}, "after": {"eV_against_the_top_on_the_structures_mesh": -1.46, "parting_Ni1–N12_Å": 3.21, "bonded": "Ni to 4 Al and 1 Ni; N to 4 Al"}}, "at_the_top": {"bonds_to_the_slab_Å": {"Ni1–Al(s)": [2.29, 2.34], "C8–Al(s)": [2.13], "N12–Al(s)": [1.95, 2.0, 2.03, 2.04]}, "own_bonds_Å": {"Ni1–C4": 2.04, "C2–C4": 1.45, "Ni1–C6": 2.04, "C4–C6": 1.43, "C6–C8": 1.49, "C2–C10": 1.38, "C8–C10": 1.46, "Ni1–N12": 2.07}, "bader_charge_e": -3.24, "bader_charges_e": {"Ni1": -0.2, "C2": -0.06, "C4": -0.13, "C6": -0.16, "C8": -0.5, "C10": -0.06, "N12": -2.27}, "work_function_eV": {"clean": 3.87, "with_it": 3.87}, "largest_move_of_a_slab_atom_Å": 0.5, "wavenumbers_cm-1": "99i 48 69 119 156 177 200 288 350 363 400 499 581 608 715 730 773 792 811 842 874 932 971 1019 1037 1081 1212 1257 1335 1364 1463 2989 3062 3077 3084 3116", "structure_Å": "Ni1 0.00 0.00 1.70; C2 0.05 -2.22 3.53; H3 0.96 -2.65 3.93; C4 -0.27 -0.80 3.55; H5 0.23 -0.07 4.19; C6 -1.53 -0.63 2.90; H7 -2.21 0.20 3.08; C8 -2.01 -1.97 2.47; H9 -3.07 -2.22 2.64; C10 -1.00 -2.90 2.96; H11 -1.05 -3.99 2.84; N12 1.74 0.45 0.67; Al(s) 0.15 1.45 -0.13; Al(s) 0.86 -1.20 -0.05; Al(s) -1.95 -1.95 0.33; Al(s) 3.39 -0.54 0.01; Al(s) 2.71 1.99 -0.01"}}, "run_times": ["a search for a fragment's poses with the learned potential PET-MAD (102 atoms): 699 s on 16 vCPUs (AMD EPYC).", "a search for a step's saddles with the learned potential PET-MAD (102 atoms): 1,023 s on 16 vCPUs (AMD EPYC).", "rev-vdW-DF2 search for a saddle and its ends in our DFT code, with the learned potential PET-MAD choosing the steps, 2 runs (102 atoms): 790 to 1,220 s each on 16 vCPUs (AMD EPYC, Intel Xeon).", "rev-vdW-DF2 relaxation of a slab in our DFT code (90 atoms): 31 s on 16 vCPUs (AMD EPYC).", "rev-vdW-DF2 single point on a slab in our DFT code, with a search for lower electronic states, 3 runs (90 to 102 atoms): 43 to 650 s each on 16 vCPUs (Intel Xeon).", "r²SCAN+rVV10 single point on a slab in our DFT code, with a search for lower electronic states, 2 runs (90 to 102 atoms): 133 to 135 s each on 16 vCPUs (AMD EPYC).", "optB88-vdW single point on a slab in our DFT code, with a search for lower electronic states, 2 runs (90 to 102 atoms): 32 to 46 s each on 16 vCPUs (AMD EPYC).", "RPBE single point on a slab in our DFT code, with a search for lower electronic states, 2 runs (90 to 102 atoms): 33 to 42 s each on 16 vCPUs (AMD EPYC).", "searches for saddles and their ends with a learned potential, and not DFT (102 atoms): 10 s on one shared H100.", "rev-vdW-DF2 force constants of an adsorbate by finite differences in our DFT code, 2 runs (102 atoms): 461 to 504 s each on 16 vCPUs (AMD EPYC)."]}